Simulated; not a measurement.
{"formula": "CoZr3S6", "space_group": "R-3", "property": "orbital make-up of the electronic states", "method": {"name": "r²SCAN, with Löwdin's projections of the states", "program": "our DFT code", "known_error": "In our tests on 61 crystals, our DFT code and VASP agreed within 0.05 eV on a centre and 1 point on a share nine times in ten, but another choice of orbitals often changes a share by 10 to 60% of itself, and typically moves a centre by 0.1 eV, or by 0.3 for an early metal's d and 0.7 for a metal's p."}, "notes": ["Our DFT code projects the states on free atoms' orbitals, made orthogonal by Löwdin's method, and our own script averages over energy, so counts and shares are approximate.", "A shell's centre is the mean energy of the middle 80% of its filled states, over all its element's atoms, and its marks are the means around their 10% and 90% points. Its count includes its share of the bonds, so a formally empty shell has one too.", "Energies are from the Fermi level, and states are counted down to −12 eV, or −17 for Zr 4d and S 3p. A shell may have gaps between its marks, so its centre is a mean and needn't be a level. Weight in a distant band can pull a mark far out, and the centre too.", "Densities of states are of both spins, and are converged to about 5%, except beside narrow peaks and in dips. Those at the Fermi level are averaged over about 0.1 eV, so beside a steep edge they take in its tail.", "The rest of the states lies in shells that aren't named, such as most elements' outer s, or in no orbital, as between the atoms. Most metals' empty p shells aren't projected on, so their neighbours' counts and shares take in part of that weight.", "The remaining notes are on the crystal's structure and ground state.", "Without a U, r²SCAN can turn an insulating sulfide or selenide with moments into a metal, as r²SCAN did GaV₄S₈ in our tests, though most such metals had no gap in HSE06 either.", "r²SCAN can give a metal moments that are too large, or that the real one lacks, and can choose the wrong order.", "r²SCAN puts the magnetic metals Cr, Fe and Co too low in energy beside many of their compounds, so this crystal's energy above the hull may be too high."], "caution": "The crystal's structure or ground state is in some doubt; see the notes after the results.", "values": {"filled_shells": {"Co 3d": {"electrons_per_atom": 7.7, "centre_eV": -2.07, "lower_mark_eV": -4.7, "upper_mark_eV": -0.9}, "Zr 4d": {"electrons_per_atom": 2.8, "centre_eV": null, "lower_mark_eV": null, "upper_mark_eV": -1.0}, "S 3p": {"electrons_per_atom": 4.6, "centre_eV": -4.14, "lower_mark_eV": -5.9, "upper_mark_eV": -2.3}}, "states_at_the_fermi_level_per_eV_per_atom": 0.34, "mean_states_per_eV_per_atom_in_ranges_from_the_fermi_level": {"−1.5 to 0 eV": 0.34, "−0.3 to 0 eV": 0.27, "0 to 0.3 eV": 0.35, "0 to 1.5 eV": 0.52}, "shares_at_the_fermi_level_percent": {"Zr 4d": 66, "S 3p": 17, "Co 3d": 10, "the rest": 7}, "states_at_the_fermi_level_per_eV_per_atom_of_its_element": {"Co 3d": 0.34, "Zr 4d": 0.75, "S 3p": 0.096}}, "structure": {"cell": {"a": 6.27, "c": 17.457}, "sites": [["Co", "3a", 0, 0, 0], ["Zr", "3b", 0, 0, 0.5], ["Zr", "6c", 0, 0, 0.1711], ["S", "18f", 0.0044, 0.3275, 0.0801]], "relaxed_in": "r²SCAN", "starting_structure": "a guess, made by putting other elements into a known structure and scaling its cell"}, "ground_state": {"method": "r²SCAN", "program": "our DFT code", "energy_above_hull_meV_per_atom": 23, "magnetic_order": "ferromagnetic", "kind_of_order_is_decided_in_this_method": false}, "notes_on_the_results": {"notes": ["Part of Zr 4d lies far down, among the s bands, which pull its lower mark down to −10.9 eV, and can pull its centre too, which comes out at −4.39 eV, so neither is given as a value.", "Within 1.5 eV of the Fermi level the density of states, per eV and atom and averaged over about 0.1 eV, is highest (0.89) at −0.95 eV. It stays above half of that from −1.43 to −0.83 eV. Within 1.5 eV of the Fermi level it is lowest (0.010) at −0.60 eV.", "The remaining notes are on the crystal's structure and ground state.", "The magnetic order is undecided, since the lowest states are too close to rank with confidence."]}, "run_times": {"this_property": ["Our DFT code, r²SCAN single point with density of states, 2 runs (10 atoms, 13×13×13 k-mesh for the density of states, spin-polarised): 44 s (7×7×7 k-mesh) and 91 s (11×11×11 k-mesh) on 16 vCPUs (AMD EPYC)."]}}